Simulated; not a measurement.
{"formula": "ZrPdSi", "space_group": "Pnma", "property": "Seebeck coefficient against doping and temperature", "of": {"carriers": "holes"}, "method": {"name": "Boltzmann equation at a constant relaxation time, on r²SCAN's bands with spin–orbit coupling", "program": "The DFT code and BoltzTraP2 26.3.1", "known_error": "In our tests on six undoped semimetals at 300 K, it had the wrong sign in four, and missed the measured coefficients by 9 to 177 μV/K. In later tests with the DFT code on ScAs and WSi₂, whose bands overlap by over 1 eV, it had the right signs, and missed their small coefficients by up to 7 μV/K. Our only test on a doped crystal whose bands overlap by over 0.1 eV in r²SCAN was Cu₃SbSe₄, which is really a semiconductor, and there it missed measured coefficients by up to 340 μV/K."}, "notes": ["BoltzTraP2 interpolated the bands from 741 k-points that symmetry leaves distinct, and misses further points near the edges by about 4 meV.", "Each mass is that of one parabolic band with as many holes and the same conductivity or Seebeck coefficient. Those are of the holes alone, and count the undoped crystal's own among them.", "The values without an axis are for grains of all orientations side by side.", "While one sign of carrier conducts, the coefficient depends on how the relaxation time changes with energy, and not on its length. The second set of values has scattering in proportion to the density of states, which in doped crystals missed measurements by more, nearly always falling short, and sometimes had the wrong sign. Among undoped semimetals it had the measured sign in CoSi, NbP, NbAs, TaAs and ScAs, but on r²SCAN's bands not in Fe₂VAl.", "Doping only moves the Fermi level in the static crystal's bands, which is crude at 10²¹ per cm³. Phonon drag and polarons are left out, and whether the crystal can be so doped or so heated isn't calculated."], "caution": "Some of these results are doubtful; see the notes after them.", "values": {"net_doping_per_cm3": [1e+18, 1e+19, 1e+20, 1e+21], "seebeck_coefficient_microvolt_per_K": {"300 K": [-13, -11, 4, 55], "600 K": [-10, -9, 4, 66], "900 K": [-17, -16, -8, 53]}, "seebeck_coefficient_with_scattering_by_density_of_states_microvolt_per_K": {"300 K": [-22, -22, -25, -28], "600 K": [-29, -29, -33, -43], "900 K": [-24, -25, -28, -42]}, "seebeck_coefficient_by_axis_microvolt_per_K": {"a": {"300 K": [25, 26, 38, 53], "600 K": [48, 49, 59, 75], "900 K": [35, 36, 44, 76]}, "b": {"300 K": [-22, -21, -14, 49], "600 K": [-28, -28, -19, 56], "900 K": [-26, -25, -19, 45]}, "c": {"300 K": [-34, -32, -6, 63], "600 K": [-31, -30, -13, 68], "900 K": [-47, -46, -36, 39]}}, "conductivity_over_relaxation_time_1e18_per_ohm_m_s": {"300 K": [22, 22, 21, 39], "600 K": [27, 27, 27, 38], "900 K": [34, 34, 34, 39]}, "conductivity_over_relaxation_time_by_axis_1e18_per_ohm_m_s": {"a": {"300 K": [17, 17, 19, 45], "600 K": [21, 21, 22, 40], "900 K": [26, 27, 27, 38]}, "b": {"300 K": [31, 31, 29, 36], "600 K": [36, 36, 35, 40], "900 K": [44, 44, 43, 45]}, "c": {"300 K": [17, 17, 16, 36], "600 K": [24, 24, 23, 33], "900 K": [33, 33, 32, 34]}}, "undoped_seebeck_coefficient_microvolt_per_K": {"300 K": -13, "600 K": -10, "900 K": -17}, "undoped_seebeck_coefficient_with_scattering_by_density_of_states_microvolt_per_K": {"300 K": -22, "600 K": -29, "900 K": -24}, "undoped_seebeck_coefficient_by_axis_microvolt_per_K": {"a": {"300 K": 25, "600 K": 47, "900 K": 35}, "b": {"300 K": -22, "600 K": -29, "900 K": -26}, "c": {"300 K": -35, "600 K": -32, "900 K": -47}}, "undoped_conductivity_over_relaxation_time_1e18_per_ohm_m_s": {"300 K": 22, "600 K": 27, "900 K": 34}, "undoped_conductivity_over_relaxation_time_by_axis_1e18_per_ohm_m_s": {"a": {"300 K": 17, "600 K": 21, "900 K": 26}, "b": {"300 K": 31, "600 K": 36, "900 K": 44}, "c": {"300 K": 17, "600 K": 24, "900 K": 33}}, "undoped_carriers_of_each_sign_per_cm3": {"300 K": 1.4e+20, "600 K": 2.3e+20, "900 K": 4.1e+20}, "fermi_level_below_the_valence_band_top_eV": {"300 K": [0.18, 0.18, 0.21, 0.32], "600 K": [0.17, 0.17, 0.19, 0.3], "900 K": [0.16, 0.16, 0.18, 0.27]}, "conductivity_mass_in_electron_masses": {"300 K": [0.46, 0.46, 0.5, 0.76], "600 K": [0.6, 0.6, 0.63, 0.89], "900 K": [0.83, 0.84, 0.86, 1.1]}, "seebeck_mass_in_electron_masses": {"300 K": [0.71, 0.73, 0.94, 2.2], "600 K": [1.2, 1.2, 1.3, 1.9], "900 K": [1.5, 1.5, 1.5, 1.8]}, "highest_power_factor_over_relaxation_time_1e10_W_per_m_K2_s": {"300 K": 12, "600 K": 17, "900 K": 11}, "doping_at_that_power_factor_per_cm3": {"300 K": 1e+21, "600 K": 1e+21, "900 K": 1e+21}, "seebeck_coefficient_at_that_power_factor_microvolt_per_K": {"300 K": 55, "600 K": 66, "900 K": 53}, "overlap_of_these_bands_eV": 0.33}, "structure": {"cell": {"a": 6.637, "b": 3.898, "c": 7.614}, "sites": [["Zr", "4c", 0.026, 0.25, 0.1807], ["Pd", "4c", 0.1427, 0.25, 0.5616], ["Si", "4c", 0.2612, 0.25, 0.8774]], "relaxed_in": "r²SCAN", "starting_structure": "a calculated one from the Materials Project"}, "ground_state": {"method": "r²SCAN", "program": "dft", "energy_above_hull_meV_per_atom": 0, "magnetic_order": "none"}, "notes_on_the_results": {"notes": ["The undoped crystal's own electrons and holes change the coefficient by 10 μV/K or more up to 10²¹ per cm³ at 300 K, up to 10²¹ at 600 K and up to 10²¹ at 900 K, and the second set's often at heavier doping and lower temperature too. Those values, of which some even have their sign reversed, hang on the overlap, and on giving electrons and holes the same relaxation time. HSE06 gives these bands no gap.", "The bands have an overlap of 0.33 eV, against an overlap of 0.36 eV without spin–orbit coupling. A narrow gap or an overlap can change much with the method, and these results with it.", "Within 0.3 eV of their top, the valence bands have maxima at a point near k = (0.42, 0, 0) (2 valleys), at a point near k = (0.03, 0, 0.38) (2 valleys, 0.20 eV lower) and at a point near k = (0.33, 0.16, 0.31) (8 valleys, 0.28 eV lower). Here k is in the reciprocal axes of the conventional cell. Valleys with a barrier of under 15 meV between them count as one.", "If the real crystal has a gap, even HSE06 may leave it too narrow or closed, since the structure was relaxed without one, which can move the bonds that set it.", "The undoped values hang on the overlap, and the coefficient above all on the assumption that electrons and holes have the same relaxation time.", "The highest power factor is sought among the dopings of 10¹⁷ to 10²¹ per cm³ that give the coefficient the carriers' own sign, and leave the Fermi level within 0.5 eV of the overlap. At 300, 600 and 900 K it is still rising at one of those limits. At 300, 600 and 900 K its coefficient is under 100 μV/K in size, so the carriers' own conduction of heat would leave a poor thermoelectric."]}, "run_times": {"this_property": ["r²SCAN+SOC single point with band energies, 4 runs (12 atoms, 270 k-points): from 28 s (bands at 45 k-points) to 76 s (bands at 258 k-points) on 16 vCPUs (AMD EPYC), summing to 4.0 min.", "BoltzTraP2, band interpolation and Boltzmann transport (12 atoms, 12 bands, 741 irreducible k-points): 25 s on 4 vCPUs (Intel Xeon).", "BoltzTraP2, band interpolation and search for valleys (12 atoms, 12 bands, 741 irreducible k-points): 21 s on 4 vCPUs (Intel Xeon).", "Together these used 66 vCPU-minutes."]}}